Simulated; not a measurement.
{"series": "A molecule parts over two of the surface's atoms (the etchant: HBr; the proton's relay: none; the atoms to which its halves are drawn: a cation and OH)", "what_changes": "the surface and its site", "about": "These values are gathered from the members' own records, and the series may have further members that aren't given here. A pair of members is compared in the methods that have both. The methods disagree on it if two put it in opposite orders, each by more than any stated margin, and it's otherwise too close to tell if one is within that margin. Signs are counted likewise. A percentage is null where the mean size is within the margin. Agreement between methods doesn't show that they're right.", "quantities": [{"quantity": "the barrier from the lowest earlier minimum on the surface to the saddle, in eV", "methods_and_checks": [{"for": ["GaAs(110), with one OH on each top Ga and one H on each top As; Ga and OH", "GaN(0001), with OH on three in four of the top Ga atoms and H₂O on the rest; Ga and OH", "aminated monoclinic HfO₂(001), with 3.8 bridging NH₂ and 3.8 bridging OH per nm²; Hf and OH", "amorphous Al₂O₃ with 7.2 OH per nm²; Al and OH", "amorphous HfO₂ with 6.7 OH per nm²; Hf and OH", "amorphous InGaZnO₄ with 6.9 OH per nm²; Ga and OH", "amorphous InGaZnO₄ with 6.9 OH per nm²; In and OH", "amorphous InGaZnO₄ with 6.9 OH per nm²; Zn and OH", "hydroxylated anatase TiO₂(001), with 4.7 terminal OH per nm²; Ti and OH", "hydroxylated hexagonal La₂O₃(0001), with 10.0 OH per nm²; La and OH", "hydroxylated monoclinic HfO₂(-111), with 2.3 terminal OH and 2.3 bridging OH per nm²; Hf and OH", "hydroxylated monoclinic HfO₂(-111), with 2.3 terminal OH, 2.3 bridging OH and 2.3 H₂O per nm²; Hf and OH", "hydroxylated monoclinic HfO₂(001), with 7.6 bridging OH per nm²; Hf and OH", "hydroxylated monoclinic ZrO₂(-111), with 4.5 bridging OH per nm²; Zr and OH", "hydroxylated tetragonal SrTiO₃(001), SrO-ended, with 3.3 OH that bridge two Sr and 3.3 lattice OH per nm²; Sr and OH", "hydroxylated tetragonal SrTiO₃(001), SrO-ended, with 3.3 OH that bridge two Sr and 3.3 lattice OH per nm²; Ti and OH", "hydroxylated α-Al₂O₃(0001), with 15.3 bridging OH per nm²; Al and OH", "hydroxylated α-Al₂O₃(1-102), with 4.1 terminal OH and 4.1 bridging OH per nm²; Al and OH"], "about": "Plane-wave PAW DFT on slabs in the DFT code, with no zero-point terms. A learned potential proposed the structures, r²SCAN+rVV10 converged them, and any other method is a single point on those. This sort of step hasn't been checked against measurements. Where 17 saddles from the same search were set against experiments, mostly for small molecules on silicon and metals, r²SCAN+rVV10's energy from the gas was off by 0.38 eV on average (70% of their mean size), and too low in 16. RPBE has no dispersion term, so can put a state that dispersion binds, as it does a large adsorbed molecule, far too high. The methods' agreement is therefore also counted without it."}, {"for": ["TiN(111), with a full layer of O in the places of the next N, and H on one O in three; Ti and OH"], "about": "Plane-wave PAW DFT on slabs in the DFT code, with no zero-point terms. A learned potential proposed the structures, r²SCAN+rVV10 converged them, and any other method is a single point on those. This sort of step hasn't been checked against measurements. Where 17 saddles from the same search were set against experiments, mostly for small molecules on silicon and metals, r²SCAN+rVV10's energy from the gas was off by 0.38 eV on average (70% of their mean size), and too low in 16. In a related check of 14 measured bonds of H, O, Cl and I atoms to metals, r²SCAN+rVV10 overbound by a mean 12% (28% in the four with a halogen), where RPBE erred by 5%. RPBE has no dispersion term, so can put a state that dispersion binds, as it does a large adsorbed molecule, far too high. The methods' agreement is therefore also counted without it."}], "members": [{"member": "GaAs(110), with one OH on each top Ga and one H on each top As; Ga and OH", "note": "Its own record lists a doubt. Its path starts with one bond already parted, for which no saddle was located.", "r²SCAN+rVV10": 0.07, "HSE06-D3(BJ)": 0.08, "rev-vdW-DF2": 0.1, "RPBE": 0.23, "ωB97M-V": -0.01}, {"member": "GaN(0001), with OH on three in four of the top Ga atoms and H₂O on the rest; Ga and OH", "note": "Its own record lists a doubt. Its path starts with one bond already parted, for which no saddle was located. Its saddle is very loose, or another motion's.", "r²SCAN+rVV10": 0.26, "HSE06-D3(BJ)": 0.29, "rev-vdW-DF2": 0.29, "RPBE": 0.38, "ωB97M-V": 0.19}, {"member": "TiN(111), with a full layer of O in the places of the next N, and H on one O in three; Ti and OH", "note": "No path was found."}, {"member": "aminated monoclinic HfO₂(001), with 3.8 bridging NH₂ and 3.8 bridging OH per nm²; Hf and OH", "note": "No H₂O forms on this path, since its O passes an old proton on as it takes the new one, so the path only splits the acid."}, {"member": "amorphous Al₂O₃ with 7.2 OH per nm²; Al and OH", "note": "Only a later part of the step has a saddle."}, {"member": "amorphous HfO₂ with 6.7 OH per nm²; Hf and OH", "note": "A path with no barrier was found."}, {"member": "amorphous InGaZnO₄ with 6.9 OH per nm²; Ga and OH", "note": "A path with no barrier was found."}, {"member": "amorphous InGaZnO₄ with 6.9 OH per nm²; In and OH", "note": "A path with no barrier was found."}, {"member": "amorphous InGaZnO₄ with 6.9 OH per nm²; Zn and OH", "note": "A path with no barrier was found."}, {"member": "hydroxylated anatase TiO₂(001), with 4.7 terminal OH per nm²; Ti and OH", "note": "Only a later part of the step has a saddle."}, {"member": "hydroxylated hexagonal La₂O₃(0001), with 10.0 OH per nm²; La and OH", "note": "Its own record lists a doubt. Its path starts with one bond already parted, for which no saddle was located. Its saddle is very loose, or another motion's.", "r²SCAN+rVV10": 0.76, "HSE06-D3(BJ)": 0.69, "rev-vdW-DF2": 0.7, "RPBE": 0.45, "ωB97M-V": 0.79}, {"member": "hydroxylated monoclinic HfO₂(-111), with 2.3 terminal OH and 2.3 bridging OH per nm²; Hf and OH", "note": "A path with no barrier was found."}, {"member": "hydroxylated monoclinic HfO₂(-111), with 2.3 terminal OH, 2.3 bridging OH and 2.3 H₂O per nm²; Hf and OH", "note": "A path with no barrier was found."}, {"member": "hydroxylated monoclinic HfO₂(001), with 7.6 bridging OH per nm²; Hf and OH", "note": "No path was found."}, {"member": "hydroxylated monoclinic ZrO₂(-111), with 4.5 bridging OH per nm²; Zr and OH", "note": "No path was found."}, {"member": "hydroxylated tetragonal SrTiO₃(001), SrO-ended, with 3.3 OH that bridge two Sr and 3.3 lattice OH per nm²; Sr and OH", "note": "A path with no barrier was found."}, {"member": "hydroxylated tetragonal SrTiO₃(001), SrO-ended, with 3.3 OH that bridge two Sr and 3.3 lattice OH per nm²; Ti and OH", "note": "No saddle was found, and the barrier is unknown."}, {"member": "hydroxylated α-Al₂O₃(0001), with 15.3 bridging OH per nm²; Al and OH", "note": "No saddle was found, and the barrier is unknown."}, {"member": "hydroxylated α-Al₂O₃(1-102), with 4.1 terminal OH and 4.1 bridging OH per nm²; Al and OH", "note": "A path with no barrier was found."}], "agreement": {"margin": 0.03, "all methods but RPBE": {"on_each_member's_sign": {"agree": 2, "disagree": 0, "too_close_to_tell": 1}, "on_each_pair's_order": {"agree": 3, "disagree": 0}}, "all methods": {"on_each_member's_sign": {"agree": 2, "disagree": 0, "too_close_to_tell": 1}, "on_each_pair's_order": {"agree": 3, "disagree": 0}}, "HSE06-D3(BJ) against r²SCAN+rVV10": {"on_each_member's_sign": {"agree": 3, "disagree": 0}, "on_each_pair's_order": {"agree": 3, "disagree": 0}, "mean_difference": -0.01, "mean_absolute_difference_as_percent_of_the_mean_size": 10.1, "mean_absolute_difference_in_changes_between_members_as_percent_of_their_mean_size": 14.5}, "rev-vdW-DF2 against r²SCAN+rVV10": {"on_each_member's_sign": {"agree": 3, "disagree": 0}, "on_each_pair's_order": {"agree": 3, "disagree": 0}, "mean_difference": 0.0, "mean_absolute_difference_as_percent_of_the_mean_size": 11.0, "mean_absolute_difference_in_changes_between_members_as_percent_of_their_mean_size": 13.0}, "ωB97M-V against r²SCAN+rVV10": {"on_each_member's_sign": {"agree": 2, "disagree": 0, "too_close_to_tell": 1}, "on_each_pair's_order": {"agree": 3, "disagree": 0}, "mean_difference": -0.04, "mean_absolute_difference_as_percent_of_the_mean_size": 16.5, "mean_absolute_difference_in_changes_between_members_as_percent_of_their_mean_size": 15.9}, "RPBE against r²SCAN+rVV10": {"on_each_member's_sign": {"agree": 3, "disagree": 0}, "on_each_pair's_order": {"agree": 3, "disagree": 0}, "mean_difference": -0.01, "mean_absolute_difference_as_percent_of_the_mean_size": 54.1, "mean_absolute_difference_in_changes_between_members_as_percent_of_their_mean_size": 68.1}}}, {"quantity": "the largest rise on the whole way from the reactants to the products, any desorption included, in eV", "methods_and_checks": [{"for": ["GaAs(110), with one OH on each top Ga and one H on each top As; Ga and OH", "GaN(0001), with OH on three in four of the top Ga atoms and H₂O on the rest; Ga and OH", "aminated monoclinic HfO₂(001), with 3.8 bridging NH₂ and 3.8 bridging OH per nm²; Hf and OH", "amorphous Al₂O₃ with 7.2 OH per nm²; Al and OH", "amorphous HfO₂ with 6.7 OH per nm²; Hf and OH", "amorphous InGaZnO₄ with 6.9 OH per nm²; Ga and OH", "amorphous InGaZnO₄ with 6.9 OH per nm²; In and OH", "amorphous InGaZnO₄ with 6.9 OH per nm²; Zn and OH", "hydroxylated anatase TiO₂(001), with 4.7 terminal OH per nm²; Ti and OH", "hydroxylated hexagonal La₂O₃(0001), with 10.0 OH per nm²; La and OH", "hydroxylated monoclinic HfO₂(-111), with 2.3 terminal OH and 2.3 bridging OH per nm²; Hf and OH", "hydroxylated monoclinic HfO₂(-111), with 2.3 terminal OH, 2.3 bridging OH and 2.3 H₂O per nm²; Hf and OH", "hydroxylated monoclinic HfO₂(001), with 7.6 bridging OH per nm²; Hf and OH", "hydroxylated monoclinic ZrO₂(-111), with 4.5 bridging OH per nm²; Zr and OH", "hydroxylated tetragonal SrTiO₃(001), SrO-ended, with 3.3 OH that bridge two Sr and 3.3 lattice OH per nm²; Sr and OH", "hydroxylated tetragonal SrTiO₃(001), SrO-ended, with 3.3 OH that bridge two Sr and 3.3 lattice OH per nm²; Ti and OH", "hydroxylated α-Al₂O₃(0001), with 15.3 bridging OH per nm²; Al and OH", "hydroxylated α-Al₂O₃(1-102), with 4.1 terminal OH and 4.1 bridging OH per nm²; Al and OH"], "about": "Plane-wave PAW DFT on slabs in the DFT code, with no zero-point terms. A learned potential proposed the structures, r²SCAN+rVV10 converged them, and any other method is a single point on those. This sort of step hasn't been checked against measurements. Where 17 saddles from the same search were set against experiments, mostly for small molecules on silicon and metals, r²SCAN+rVV10's energy from the gas was off by 0.38 eV on average (70% of their mean size), and too low in 16. RPBE has no dispersion term, so can put a state that dispersion binds, as it does a large adsorbed molecule, far too high. The methods' agreement is therefore also counted without it."}, {"for": ["TiN(111), with a full layer of O in the places of the next N, and H on one O in three; Ti and OH"], "about": "Plane-wave PAW DFT on slabs in the DFT code, with no zero-point terms. A learned potential proposed the structures, r²SCAN+rVV10 converged them, and any other method is a single point on those. This sort of step hasn't been checked against measurements. Where 17 saddles from the same search were set against experiments, mostly for small molecules on silicon and metals, r²SCAN+rVV10's energy from the gas was off by 0.38 eV on average (70% of their mean size), and too low in 16. In a related check of 14 measured bonds of H, O, Cl and I atoms to metals, r²SCAN+rVV10 overbound by a mean 12% (28% in the four with a halogen), where RPBE erred by 5%. RPBE has no dispersion term, so can put a state that dispersion binds, as it does a large adsorbed molecule, far too high. The methods' agreement is therefore also counted without it."}], "members": [{"member": "GaAs(110), with one OH on each top Ga and one H on each top As; Ga and OH", "note": "Its own record lists a doubt. Its path starts with one bond already parted, for which no saddle was located.", "r²SCAN+rVV10": 0.52, "HSE06-D3(BJ)": 0.5, "rev-vdW-DF2": 0.48, "RPBE": 0.23, "ωB97M-V": 0.41}, {"member": "GaN(0001), with OH on three in four of the top Ga atoms and H₂O on the rest; Ga and OH", "note": "Its own record lists a doubt. Its path starts with one bond already parted, for which no saddle was located. In r²SCAN+rVV10 its surface after the step lies 0.19 eV above the lowest product found, so a better way to the gas may need up to that much less. Once what leaves is taken away, Br133 moves by 2.6 Å and bonds to Ga86. No path with both motions was calculated, and one may rise higher.", "r²SCAN+rVV10": 0.39, "HSE06-D3(BJ)": 0.31, "rev-vdW-DF2": 0.36, "RPBE": 0.67, "ωB97M-V": 0.19}, {"member": "TiN(111), with a full layer of O in the places of the next N, and H on one O in three; Ti and OH", "note": "No path was found."}, {"member": "aminated monoclinic HfO₂(001), with 3.8 bridging NH₂ and 3.8 bridging OH per nm²; Hf and OH", "note": "No H₂O forms on this path, since its O passes an old proton on as it takes the new one, so the path only splits the acid."}, {"member": "amorphous Al₂O₃ with 7.2 OH per nm²; Al and OH", "note": "Only a later part of the step has a saddle."}, {"member": "amorphous HfO₂ with 6.7 OH per nm²; Hf and OH", "note": "A path with no barrier was found. The rise from the adsorbed complex is unknown."}, {"member": "amorphous InGaZnO₄ with 6.9 OH per nm²; Ga and OH", "note": "A path with no barrier was found. The rise from the adsorbed complex is unknown."}, {"member": "amorphous InGaZnO₄ with 6.9 OH per nm²; In and OH", "note": "A path with no barrier was found. The rise from the adsorbed complex is unknown."}, {"member": "amorphous InGaZnO₄ with 6.9 OH per nm²; Zn and OH", "note": "No saddle was found. Its own record lists a doubt. Once what leaves is taken away, Br106 moves by 2.9 Å and bonds to Zn62. No path with both motions was calculated, and one may rise higher.", "r²SCAN+rVV10": 0.29, "HSE06-D3(BJ)": 0.15, "rev-vdW-DF2": 0.07, "RPBE": 0.0, "ωB97M-V": 0.24}, {"member": "hydroxylated anatase TiO₂(001), with 4.7 terminal OH per nm²; Ti and OH", "note": "Only a later part of the step has a saddle."}, {"member": "hydroxylated hexagonal La₂O₃(0001), with 10.0 OH per nm²; La and OH", "note": "Its own record lists a doubt. Its path starts with one bond already parted, for which no saddle was located. In r²SCAN+rVV10 its surface after the step lies 0.22 eV above the lowest product found, so a better way to the gas may need up to that much less.", "r²SCAN+rVV10": 0.96, "HSE06-D3(BJ)": 0.93, "rev-vdW-DF2": 0.89, "RPBE": 0.5, "ωB97M-V": 0.86}, {"member": "hydroxylated monoclinic HfO₂(-111), with 2.3 terminal OH and 2.3 bridging OH per nm²; Hf and OH", "note": "A path with no barrier was found. The rise from the adsorbed complex is unknown."}, {"member": "hydroxylated monoclinic HfO₂(-111), with 2.3 terminal OH, 2.3 bridging OH and 2.3 H₂O per nm²; Hf and OH", "note": "No saddle was found.", "r²SCAN+rVV10": 1.17, "HSE06-D3(BJ)": 1.07, "rev-vdW-DF2": 1.0, "RPBE": 0.36, "ωB97M-V": 1.12}, {"member": "hydroxylated monoclinic HfO₂(001), with 7.6 bridging OH per nm²; Hf and OH", "note": "No path was found."}, {"member": "hydroxylated monoclinic ZrO₂(-111), with 4.5 bridging OH per nm²; Zr and OH", "note": "No path was found."}, {"member": "hydroxylated tetragonal SrTiO₃(001), SrO-ended, with 3.3 OH that bridge two Sr and 3.3 lattice OH per nm²; Sr and OH", "note": "No saddle was found. Its own record lists a doubt. Once what leaves is taken away, Br121 moves by 2.5 Å and bonds to Sr101. No path with both motions was calculated, and one may rise higher.", "r²SCAN+rVV10": 0.62, "HSE06-D3(BJ)": 0.57, "rev-vdW-DF2": 0.57, "RPBE": 0.29, "ωB97M-V": 0.61}, {"member": "hydroxylated tetragonal SrTiO₃(001), SrO-ended, with 3.3 OH that bridge two Sr and 3.3 lattice OH per nm²; Ti and OH", "note": "No saddle was found, and the barrier is unknown."}, {"member": "hydroxylated α-Al₂O₃(0001), with 15.3 bridging OH per nm²; Al and OH", "note": "No saddle was found, and the barrier is unknown."}, {"member": "hydroxylated α-Al₂O₃(1-102), with 4.1 terminal OH and 4.1 bridging OH per nm²; Al and OH", "note": "No saddle was found. In r²SCAN+rVV10 its surface after the step lies 0.32 eV above the lowest product found, so a better way to the gas may need up to that much less.", "r²SCAN+rVV10": 1.6, "HSE06-D3(BJ)": 1.52, "rev-vdW-DF2": 1.4, "RPBE": 0.88, "ωB97M-V": 1.52}], "agreement": {"margin": 0.03, "all methods but RPBE": {"on_each_member's_sign": {"agree": 7, "disagree": 0}, "on_each_pair's_order": {"agree": 20, "disagree": 1}}, "all methods": {"on_each_member's_sign": {"agree": 6, "disagree": 0, "too_close_to_tell": 1}, "on_each_pair's_order": {"agree": 15, "disagree": 6}}, "HSE06-D3(BJ) against r²SCAN+rVV10": {"on_each_member's_sign": {"agree": 7, "disagree": 0}, "on_each_pair's_order": {"agree": 21, "disagree": 0}, "mean_difference": -0.0714, "mean_absolute_difference_as_percent_of_the_mean_size": 9.0, "mean_absolute_difference_in_changes_between_members_as_percent_of_their_mean_size": 8.9}, "rev-vdW-DF2 against r²SCAN+rVV10": {"on_each_member's_sign": {"agree": 7, "disagree": 0}, "on_each_pair's_order": {"agree": 21, "disagree": 0}, "mean_difference": -0.111, "mean_absolute_difference_as_percent_of_the_mean_size": 14.1, "mean_absolute_difference_in_changes_between_members_as_percent_of_their_mean_size": 17.0}, "ωB97M-V against r²SCAN+rVV10": {"on_each_member's_sign": {"agree": 7, "disagree": 0}, "on_each_pair's_order": {"agree": 20, "disagree": 1}, "mean_difference": -0.0857, "mean_absolute_difference_as_percent_of_the_mean_size": 10.8, "mean_absolute_difference_in_changes_between_members_as_percent_of_their_mean_size": 12.5}, "RPBE against r²SCAN+rVV10": {"on_each_member's_sign": {"agree": 6, "disagree": 0, "too_close_to_tell": 1}, "on_each_pair's_order": {"agree": 16, "disagree": 5}, "mean_difference": -0.374, "mean_absolute_difference_as_percent_of_the_mean_size": 57.3, "mean_absolute_difference_in_changes_between_members_as_percent_of_their_mean_size": 72.5}}}, {"quantity": "the saddle's energy from the gas, in eV", "methods_and_checks": [{"for": ["GaAs(110), with one OH on each top Ga and one H on each top As; Ga and OH", "GaN(0001), with OH on three in four of the top Ga atoms and H₂O on the rest; Ga and OH", "aminated monoclinic HfO₂(001), with 3.8 bridging NH₂ and 3.8 bridging OH per nm²; Hf and OH", "amorphous Al₂O₃ with 7.2 OH per nm²; Al and OH", "amorphous HfO₂ with 6.7 OH per nm²; Hf and OH", "amorphous InGaZnO₄ with 6.9 OH per nm²; Ga and OH", "amorphous InGaZnO₄ with 6.9 OH per nm²; In and OH", "amorphous InGaZnO₄ with 6.9 OH per nm²; Zn and OH", "hydroxylated anatase TiO₂(001), with 4.7 terminal OH per nm²; Ti and OH", "hydroxylated hexagonal La₂O₃(0001), with 10.0 OH per nm²; La and OH", "hydroxylated monoclinic HfO₂(-111), with 2.3 terminal OH and 2.3 bridging OH per nm²; Hf and OH", "hydroxylated monoclinic HfO₂(-111), with 2.3 terminal OH, 2.3 bridging OH and 2.3 H₂O per nm²; Hf and OH", "hydroxylated monoclinic HfO₂(001), with 7.6 bridging OH per nm²; Hf and OH", "hydroxylated monoclinic ZrO₂(-111), with 4.5 bridging OH per nm²; Zr and OH", "hydroxylated tetragonal SrTiO₃(001), SrO-ended, with 3.3 OH that bridge two Sr and 3.3 lattice OH per nm²; Sr and OH", "hydroxylated tetragonal SrTiO₃(001), SrO-ended, with 3.3 OH that bridge two Sr and 3.3 lattice OH per nm²; Ti and OH", "hydroxylated α-Al₂O₃(0001), with 15.3 bridging OH per nm²; Al and OH", "hydroxylated α-Al₂O₃(1-102), with 4.1 terminal OH and 4.1 bridging OH per nm²; Al and OH"], "about": "Plane-wave PAW DFT on slabs in the DFT code, with no zero-point terms. A learned potential proposed the structures, r²SCAN+rVV10 converged them, and any other method is a single point on those. This sort of step hasn't been checked against measurements. Where 17 saddles from the same search were set against experiments, mostly for small molecules on silicon and metals, r²SCAN+rVV10's energy from the gas was off by 0.38 eV on average (70% of their mean size), and too low in 16. RPBE has no dispersion term, so can put a state that dispersion binds, as it does a large adsorbed molecule, far too high. The methods' agreement is therefore also counted without it."}, {"for": ["TiN(111), with a full layer of O in the places of the next N, and H on one O in three; Ti and OH"], "about": "Plane-wave PAW DFT on slabs in the DFT code, with no zero-point terms. A learned potential proposed the structures, r²SCAN+rVV10 converged them, and any other method is a single point on those. This sort of step hasn't been checked against measurements. Where 17 saddles from the same search were set against experiments, mostly for small molecules on silicon and metals, r²SCAN+rVV10's energy from the gas was off by 0.38 eV on average (70% of their mean size), and too low in 16. In a related check of 14 measured bonds of H, O, Cl and I atoms to metals, r²SCAN+rVV10 overbound by a mean 12% (28% in the four with a halogen), where RPBE erred by 5%. RPBE has no dispersion term, so can put a state that dispersion binds, as it does a large adsorbed molecule, far too high. The methods' agreement is therefore also counted without it."}], "members": [{"member": "GaAs(110), with one OH on each top Ga and one H on each top As; Ga and OH", "note": "Its own record lists a doubt. Its path starts with one bond already parted, for which no saddle was located.", "r²SCAN+rVV10": -0.98, "HSE06-D3(BJ)": -1.04, "rev-vdW-DF2": -0.89, "RPBE": -0.2, "ωB97M-V": -0.88}, {"member": "GaN(0001), with OH on three in four of the top Ga atoms and H₂O on the rest; Ga and OH", "note": "Its own record lists a doubt. Its path starts with one bond already parted, for which no saddle was located. Its saddle is very loose, or another motion's.", "r²SCAN+rVV10": -0.63, "HSE06-D3(BJ)": -0.68, "rev-vdW-DF2": -0.5, "RPBE": 0.11, "ωB97M-V": -0.47}, {"member": "TiN(111), with a full layer of O in the places of the next N, and H on one O in three; Ti and OH", "note": "No path was found."}, {"member": "aminated monoclinic HfO₂(001), with 3.8 bridging NH₂ and 3.8 bridging OH per nm²; Hf and OH", "note": "No H₂O forms on this path, since its O passes an old proton on as it takes the new one, so the path only splits the acid."}, {"member": "amorphous Al₂O₃ with 7.2 OH per nm²; Al and OH", "note": "Only a later part of the step has a saddle."}, {"member": "amorphous HfO₂ with 6.7 OH per nm²; Hf and OH", "note": "A path with no barrier was found."}, {"member": "amorphous InGaZnO₄ with 6.9 OH per nm²; Ga and OH", "note": "A path with no barrier was found."}, {"member": "amorphous InGaZnO₄ with 6.9 OH per nm²; In and OH", "note": "A path with no barrier was found."}, {"member": "amorphous InGaZnO₄ with 6.9 OH per nm²; Zn and OH", "note": "A path with no barrier was found."}, {"member": "hydroxylated anatase TiO₂(001), with 4.7 terminal OH per nm²; Ti and OH", "note": "Only a later part of the step has a saddle."}, {"member": "hydroxylated hexagonal La₂O₃(0001), with 10.0 OH per nm²; La and OH", "note": "Its own record lists a doubt. Its path starts with one bond already parted, for which no saddle was located. Its saddle is very loose, or another motion's.", "r²SCAN+rVV10": -1.51, "HSE06-D3(BJ)": -1.75, "rev-vdW-DF2": -1.37, "RPBE": -1.13, "ωB97M-V": -1.41}, {"member": "hydroxylated monoclinic HfO₂(-111), with 2.3 terminal OH and 2.3 bridging OH per nm²; Hf and OH", "note": "A path with no barrier was found."}, {"member": "hydroxylated monoclinic HfO₂(-111), with 2.3 terminal OH, 2.3 bridging OH and 2.3 H₂O per nm²; Hf and OH", "note": "A path with no barrier was found."}, {"member": "hydroxylated monoclinic HfO₂(001), with 7.6 bridging OH per nm²; Hf and OH", "note": "No path was found."}, {"member": "hydroxylated monoclinic ZrO₂(-111), with 4.5 bridging OH per nm²; Zr and OH", "note": "No path was found."}, {"member": "hydroxylated tetragonal SrTiO₃(001), SrO-ended, with 3.3 OH that bridge two Sr and 3.3 lattice OH per nm²; Sr and OH", "note": "A path with no barrier was found."}, {"member": "hydroxylated tetragonal SrTiO₃(001), SrO-ended, with 3.3 OH that bridge two Sr and 3.3 lattice OH per nm²; Ti and OH", "note": "No saddle was found, and the barrier is unknown."}, {"member": "hydroxylated α-Al₂O₃(0001), with 15.3 bridging OH per nm²; Al and OH", "note": "No saddle was found, and the barrier is unknown."}, {"member": "hydroxylated α-Al₂O₃(1-102), with 4.1 terminal OH and 4.1 bridging OH per nm²; Al and OH", "note": "A path with no barrier was found."}], "agreement": {"margin": 0.03, "all methods but RPBE": {"on_each_member's_sign": {"agree": 3, "disagree": 0}, "on_each_pair's_order": {"agree": 3, "disagree": 0}}, "all methods": {"on_each_member's_sign": {"agree": 2, "disagree": 1}, "on_each_pair's_order": {"agree": 3, "disagree": 0}}, "HSE06-D3(BJ) against r²SCAN+rVV10": {"on_each_member's_sign": {"agree": 3, "disagree": 0}, "on_each_pair's_order": {"agree": 3, "disagree": 0}, "mean_difference": -0.117, "mean_absolute_difference_as_percent_of_the_mean_size": 11.2, "mean_absolute_difference_in_changes_between_members_as_percent_of_their_mean_size": 21.6}, "rev-vdW-DF2 against r²SCAN+rVV10": {"on_each_member's_sign": {"agree": 3, "disagree": 0}, "on_each_pair's_order": {"agree": 3, "disagree": 0}, "mean_difference": 0.12, "mean_absolute_difference_as_percent_of_the_mean_size": 11.5, "mean_absolute_difference_in_changes_between_members_as_percent_of_their_mean_size": 5.7}, "ωB97M-V against r²SCAN+rVV10": {"on_each_member's_sign": {"agree": 3, "disagree": 0}, "on_each_pair's_order": {"agree": 3, "disagree": 0}, "mean_difference": 0.12, "mean_absolute_difference_as_percent_of_the_mean_size": 11.5, "mean_absolute_difference_in_changes_between_members_as_percent_of_their_mean_size": 6.8}, "RPBE against r²SCAN+rVV10": {"on_each_member's_sign": {"agree": 2, "disagree": 1}, "on_each_pair's_order": {"agree": 3, "disagree": 0}, "mean_difference": 0.633, "mean_absolute_difference_as_percent_of_the_mean_size": 60.9, "mean_absolute_difference_in_changes_between_members_as_percent_of_their_mean_size": 45.5}}}, {"quantity": "the reaction energy, in eV", "methods_and_checks": [{"for": ["GaAs(110), with one OH on each top Ga and one H on each top As; Ga and OH", "GaN(0001), with OH on three in four of the top Ga atoms and H₂O on the rest; Ga and OH", "aminated monoclinic HfO₂(001), with 3.8 bridging NH₂ and 3.8 bridging OH per nm²; Hf and OH", "amorphous Al₂O₃ with 7.2 OH per nm²; Al and OH", "amorphous HfO₂ with 6.7 OH per nm²; Hf and OH", "amorphous InGaZnO₄ with 6.9 OH per nm²; Ga and OH", "amorphous InGaZnO₄ with 6.9 OH per nm²; In and OH", "amorphous InGaZnO₄ with 6.9 OH per nm²; Zn and OH", "hydroxylated anatase TiO₂(001), with 4.7 terminal OH per nm²; Ti and OH", "hydroxylated hexagonal La₂O₃(0001), with 10.0 OH per nm²; La and OH", "hydroxylated monoclinic HfO₂(-111), with 2.3 terminal OH and 2.3 bridging OH per nm²; Hf and OH", "hydroxylated monoclinic HfO₂(-111), with 2.3 terminal OH, 2.3 bridging OH and 2.3 H₂O per nm²; Hf and OH", "hydroxylated monoclinic HfO₂(001), with 7.6 bridging OH per nm²; Hf and OH", "hydroxylated monoclinic ZrO₂(-111), with 4.5 bridging OH per nm²; Zr and OH", "hydroxylated tetragonal SrTiO₃(001), SrO-ended, with 3.3 OH that bridge two Sr and 3.3 lattice OH per nm²; Sr and OH", "hydroxylated tetragonal SrTiO₃(001), SrO-ended, with 3.3 OH that bridge two Sr and 3.3 lattice OH per nm²; Ti and OH", "hydroxylated α-Al₂O₃(0001), with 15.3 bridging OH per nm²; Al and OH", "hydroxylated α-Al₂O₃(1-102), with 4.1 terminal OH and 4.1 bridging OH per nm²; Al and OH"], "about": "Plane-wave PAW DFT on slabs in the DFT code, with no zero-point terms. A learned potential proposed the structures, r²SCAN+rVV10 converged them, and any other method is a single point on those. This sort of step hasn't been checked against measurements. Where 17 saddles from the same search were set against experiments, mostly for small molecules on silicon and metals, r²SCAN+rVV10's energy from the gas was off by 0.38 eV on average (70% of their mean size), and too low in 16. RPBE has no dispersion term, so can put a state that dispersion binds, as it does a large adsorbed molecule, far too high. The methods' agreement is therefore also counted without it."}, {"for": ["TiN(111), with a full layer of O in the places of the next N, and H on one O in three; Ti and OH"], "about": "Plane-wave PAW DFT on slabs in the DFT code, with no zero-point terms. A learned potential proposed the structures, r²SCAN+rVV10 converged them, and any other method is a single point on those. This sort of step hasn't been checked against measurements. Where 17 saddles from the same search were set against experiments, mostly for small molecules on silicon and metals, r²SCAN+rVV10's energy from the gas was off by 0.38 eV on average (70% of their mean size), and too low in 16. In a related check of 14 measured bonds of H, O, Cl and I atoms to metals, r²SCAN+rVV10 overbound by a mean 12% (28% in the four with a halogen), where RPBE erred by 5%. RPBE has no dispersion term, so can put a state that dispersion binds, as it does a large adsorbed molecule, far too high. The methods' agreement is therefore also counted without it."}], "members": [{"member": "GaAs(110), with one OH on each top Ga and one H on each top As; Ga and OH", "note": "Its own record lists a doubt.", "r²SCAN+rVV10": -0.96, "HSE06-D3(BJ)": -1.13, "rev-vdW-DF2": -0.92, "RPBE": -0.78, "ωB97M-V": -1.0}, {"member": "GaN(0001), with OH on three in four of the top Ga atoms and H₂O on the rest; Ga and OH", "note": "Its own record lists a doubt. It's to the lowest product found. The path's own is -0.50 eV in r²SCAN+rVV10.", "r²SCAN+rVV10": -0.69, "HSE06-D3(BJ)": -0.85, "rev-vdW-DF2": -0.63, "RPBE": -0.44, "ωB97M-V": -0.71}, {"member": "TiN(111), with a full layer of O in the places of the next N, and H on one O in three; Ti and OH", "note": "Its own record lists a doubt.", "r²SCAN+rVV10": 0.11, "rev-vdW-DF2": 0.11, "RPBE": 0.18}, {"member": "aminated monoclinic HfO₂(001), with 3.8 bridging NH₂ and 3.8 bridging OH per nm²; Hf and OH", "note": "Its own record lists a doubt.", "r²SCAN+rVV10": 0.77, "HSE06-D3(BJ)": 0.49, "rev-vdW-DF2": 0.74, "RPBE": 0.49, "ωB97M-V": 0.79}, {"member": "amorphous Al₂O₃ with 7.2 OH per nm²; Al and OH", "note": "Its own record lists a doubt. It's to the lowest product found, which is at another bond or site than the path. The path's own is -0.24 eV in r²SCAN+rVV10.", "r²SCAN+rVV10": -0.48, "HSE06-D3(BJ)": -0.64, "rev-vdW-DF2": -0.46, "RPBE": -0.5, "ωB97M-V": -0.5}, {"member": "amorphous HfO₂ with 6.7 OH per nm²; Hf and OH", "note": "Its own record lists a doubt. It's to the lowest product found, which is at another bond or site than the path. The path's own is -0.63 eV in r²SCAN+rVV10.", "r²SCAN+rVV10": -0.74, "HSE06-D3(BJ)": -0.89, "rev-vdW-DF2": -0.67, "RPBE": -0.66, "ωB97M-V": -0.76}, {"member": "amorphous InGaZnO₄ with 6.9 OH per nm²; Ga and OH", "note": "Its own record lists a doubt.", "r²SCAN+rVV10": -0.91, "HSE06-D3(BJ)": -1.04, "rev-vdW-DF2": -0.9, "RPBE": -0.92, "ωB97M-V": -0.93}, {"member": "amorphous InGaZnO₄ with 6.9 OH per nm²; In and OH", "note": "Its own record lists a doubt.", "r²SCAN+rVV10": -1.26, "HSE06-D3(BJ)": -1.42, "rev-vdW-DF2": -1.16, "RPBE": -1.04, "ωB97M-V": -1.28}, {"member": "amorphous InGaZnO₄ with 6.9 OH per nm²; Zn and OH", "note": "Its own record lists a doubt.", "r²SCAN+rVV10": -0.98, "HSE06-D3(BJ)": -1.13, "rev-vdW-DF2": -0.91, "RPBE": -0.84, "ωB97M-V": -0.99}, {"member": "hydroxylated anatase TiO₂(001), with 4.7 terminal OH per nm²; Ti and OH", "note": "Its own record lists a doubt. It's to the lowest product found, which is at another bond or site than the path. The path's own is +1.06 eV in r²SCAN+rVV10. The lowest product also has Ti107–O115 formed, and Ti103–O115 parted, which its energy includes.", "r²SCAN+rVV10": -0.08, "HSE06-D3(BJ)": -0.18, "rev-vdW-DF2": -0.04, "RPBE": 0.02}, {"member": "hydroxylated hexagonal La₂O₃(0001), with 10.0 OH per nm²; La and OH", "note": "Its own record lists a doubt. It's to the lowest product found, which is at another bond or site than the path. The path's own is -1.30 eV in r²SCAN+rVV10.", "r²SCAN+rVV10": -1.53, "HSE06-D3(BJ)": -1.74, "rev-vdW-DF2": -1.34, "RPBE": -1.07, "ωB97M-V": -1.58}, {"member": "hydroxylated monoclinic HfO₂(-111), with 2.3 terminal OH and 2.3 bridging OH per nm²; Hf and OH", "note": "Its own record lists a doubt. It's to the lowest product found, which is at another bond or site than the path. The path's own is -0.50 eV in r²SCAN+rVV10. The lowest product also has Hf91–O122, Hf107–O121, Hf107–O122 and Hf108–O123 formed, and Hf98–O122 parted, which its energy includes. r²SCAN+rVV10 chose that product, and in RPBE the record's other one is lower. ", "r²SCAN+rVV10": -0.66, "HSE06-D3(BJ)": -0.73, "rev-vdW-DF2": -0.51, "RPBE": -0.3, "ωB97M-V": -0.82}, {"member": "hydroxylated monoclinic HfO₂(-111), with 2.3 terminal OH, 2.3 bridging OH and 2.3 H₂O per nm²; Hf and OH", "r²SCAN+rVV10": -0.52, "HSE06-D3(BJ)": -0.71, "rev-vdW-DF2": -0.45, "RPBE": -0.53, "ωB97M-V": -0.57}, {"member": "hydroxylated monoclinic HfO₂(001), with 7.6 bridging OH per nm²; Hf and OH", "r²SCAN+rVV10": 0.13, "HSE06-D3(BJ)": -0.07, "rev-vdW-DF2": 0.15, "RPBE": 0.2, "ωB97M-V": 0.11}, {"member": "hydroxylated monoclinic ZrO₂(-111), with 4.5 bridging OH per nm²; Zr and OH", "note": "Its own record lists a doubt.", "r²SCAN+rVV10": -0.75, "HSE06-D3(BJ)": -0.97, "rev-vdW-DF2": -0.66, "RPBE": -0.62, "ωB97M-V": -0.79}, {"member": "hydroxylated tetragonal SrTiO₃(001), SrO-ended, with 3.3 OH that bridge two Sr and 3.3 lattice OH per nm²; Sr and OH", "note": "Its own record lists a doubt.", "r²SCAN+rVV10": -1.27, "HSE06-D3(BJ)": -1.45, "rev-vdW-DF2": -1.13, "RPBE": -1.16, "ωB97M-V": -1.31}, {"member": "hydroxylated tetragonal SrTiO₃(001), SrO-ended, with 3.3 OH that bridge two Sr and 3.3 lattice OH per nm²; Ti and OH", "note": "Its value was withheld."}, {"member": "hydroxylated α-Al₂O₃(0001), with 15.3 bridging OH per nm²; Al and OH", "note": "Its own record lists a doubt.", "r²SCAN+rVV10": 0.34, "HSE06-D3(BJ)": 0.11, "rev-vdW-DF2": 0.28, "RPBE": 0.25, "ωB97M-V": 0.31}, {"member": "hydroxylated α-Al₂O₃(1-102), with 4.1 terminal OH and 4.1 bridging OH per nm²; Al and OH", "note": "It's to the lowest product found, which is at another bond or site than the path. The path's own is -0.06 eV in r²SCAN+rVV10.", "r²SCAN+rVV10": -0.38, "HSE06-D3(BJ)": -0.56, "rev-vdW-DF2": -0.32, "RPBE": -0.28, "ωB97M-V": -0.4}], "agreement": {"margin": 0.03, "all methods but RPBE": {"on_each_member's_sign": {"agree": 17, "disagree": 1}, "on_each_pair's_order": {"agree": 141, "disagree": 2, "too_close_to_tell": 10}}, "all methods": {"on_each_member's_sign": {"agree": 16, "disagree": 1, "too_close_to_tell": 1}, "on_each_pair's_order": {"agree": 135, "disagree": 10, "too_close_to_tell": 8}}, "rev-vdW-DF2 against r²SCAN+rVV10": {"on_each_member's_sign": {"agree": 18, "disagree": 0}, "on_each_pair's_order": {"agree": 144, "disagree": 0, "too_close_to_tell": 9}, "mean_difference": 0.0578, "mean_absolute_difference_as_percent_of_the_mean_size": 9.7, "mean_absolute_difference_in_changes_between_members_as_percent_of_their_mean_size": 10.3}, "HSE06-D3(BJ) against r²SCAN+rVV10": {"on_each_member's_sign": {"agree": 16, "disagree": 1}, "on_each_pair's_order": {"agree": 131, "disagree": 0, "too_close_to_tell": 5}, "mean_difference": -0.173, "mean_absolute_difference_as_percent_of_the_mean_size": 23.6, "mean_absolute_difference_in_changes_between_members_as_percent_of_their_mean_size": 8.1}, "ωB97M-V against r²SCAN+rVV10": {"on_each_member's_sign": {"agree": 16, "disagree": 0}, "on_each_pair's_order": {"agree": 114, "disagree": 1, "too_close_to_tell": 5}, "mean_difference": -0.0338, "mean_absolute_difference_as_percent_of_the_mean_size": 4.7, "mean_absolute_difference_in_changes_between_members_as_percent_of_their_mean_size": 4.9}, "RPBE against r²SCAN+rVV10": {"on_each_member's_sign": {"agree": 17, "disagree": 0, "too_close_to_tell": 1}, "on_each_pair's_order": {"agree": 138, "disagree": 7, "too_close_to_tell": 8}, "mean_difference": 0.103, "mean_absolute_difference_as_percent_of_the_mean_size": 21.3, "mean_absolute_difference_in_changes_between_members_as_percent_of_their_mean_size": 26.1}}}, {"quantity": "the adsorption energy, in eV", "methods_and_checks": ["Plane-wave PAW DFT on slabs in the DFT code, with no zero-point terms. A learned potential proposed the structures, r²SCAN+rVV10 converged them, and any other method is a single point on those. This sort of step hasn't been checked against measurements. Where 17 saddles from the same search were set against experiments, mostly for small molecules on silicon and metals, r²SCAN+rVV10's energy from the gas was off by 0.38 eV on average (70% of their mean size), and too low in 16. RPBE has no dispersion term, so can put a state that dispersion binds, as it does a large adsorbed molecule, far too high. The methods' agreement is therefore also counted without it."], "members": [{"member": "aminated monoclinic HfO₂(001), with 3.8 bridging NH₂ and 3.8 bridging OH per nm²; Hf and OH", "note": "Its own record lists a doubt.", "HSE06-D3(BJ)": -0.38, "rev-vdW-DF2": -0.28, "RPBE": 0.07, "ωB97M-V": -0.23}, {"member": "amorphous Al₂O₃ with 7.2 OH per nm²; Al and OH", "note": "Its own record lists a doubt. Its path starts with one bond already parted, for which no saddle was located.", "r²SCAN+rVV10": -0.52, "HSE06-D3(BJ)": -0.54, "rev-vdW-DF2": -0.47, "RPBE": -0.03, "ωB97M-V": -0.44}, {"member": "amorphous HfO₂ with 6.7 OH per nm²; Hf and OH", "note": "Its own record lists a doubt.", "r²SCAN+rVV10": -0.54, "HSE06-D3(BJ)": -0.58, "rev-vdW-DF2": -0.45, "RPBE": 0.07, "ωB97M-V": -0.52}, {"member": "amorphous InGaZnO₄ with 6.9 OH per nm²; Ga and OH", "note": "Its own record lists a doubt.", "r²SCAN+rVV10": -0.47, "HSE06-D3(BJ)": -0.5, "rev-vdW-DF2": -0.42, "RPBE": 0.03, "ωB97M-V": -0.35}, {"member": "amorphous InGaZnO₄ with 6.9 OH per nm²; In and OH", "note": "Its own record lists a doubt.", "r²SCAN+rVV10": -0.47, "HSE06-D3(BJ)": -0.5, "rev-vdW-DF2": -0.42, "RPBE": 0.03, "ωB97M-V": -0.36}, {"member": "hydroxylated anatase TiO₂(001), with 4.7 terminal OH per nm²; Ti and OH", "note": "Its own record lists a doubt. Its path starts with one bond already parted, for which no saddle was located.", "r²SCAN+rVV10": -0.44, "HSE06-D3(BJ)": -0.48, "rev-vdW-DF2": -0.41, "RPBE": -0.11}, {"member": "hydroxylated monoclinic HfO₂(-111), with 2.3 terminal OH and 2.3 bridging OH per nm²; Hf and OH", "note": "Its own record lists a doubt.", "r²SCAN+rVV10": -0.62, "HSE06-D3(BJ)": -0.64, "rev-vdW-DF2": -0.52, "RPBE": 0.04, "ωB97M-V": -0.55}, {"member": "hydroxylated monoclinic HfO₂(001), with 7.6 bridging OH per nm²; Hf and OH", "r²SCAN+rVV10": -0.4, "HSE06-D3(BJ)": -0.44, "RPBE": 0.05, "ωB97M-V": -0.38}]}]}